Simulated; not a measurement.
{"formula": "Ta5N6", "space_group": "P6_3/mcm", "property": "lattice thermal conductivity", "of": {"temperature_K": 300}, "method": {"name": "the phonons' Boltzmann equation with three-phonon, four-phonon and isotope scattering but none by electrons, and wave-like tunnelling between branches, on forces from r²SCAN", "program": "The DFT code, phono3py 4.13 and FourPhonon 1.3, with our own scripts for the force constants", "known_error": "In our test on six metals, against the lattice's part in published calculations that have the electrons' scattering, three came within 15% and three were about 2 to 4 times too high, and four carbides and nitrides that we checked for their high values were 4 to 9 times too high."}, "notes": ["The conductivity is a mean over directions, for the perfect lattice as it is at 0 K, whether or not that survives to this temperature.", "The force constants were fitted to the forces in 48 randomly displaced supercells, without the long-range forces of Born charges, which need a gap.", "In r²SCAN the crystal has no gap, or one of under 0.1 eV. Heat that electrons carry, which is most of a good metal's, is left out, and so is their scattering of phonons. In our test, InAs, InSb and black phosphorus, whose calculated gaps are under 0.1 eV, came within 13% of their measured conductivities. Cu, TiC and θ-TaN came within 15% of the lattice's part in published calculations that have that scattering, but W was 4 times as high. Al was about 2 to 3.5 times as high as published even without it. TiN, HfN, TaC and NbC, which were checked for their high values, were 4 to 9 times as high as published lattice parts.", "The strongest bonds set the cubic forces' share, which says little of a loosely held atom.", "The carriers' medians are weighted by the heat that each mode carries, and that of the free path needn't be the product of the other two. These medians follow whichever modes still carry the heat, so more scattering can raise them.", "Branches are counted from the lowest at each wavevector.", "The phonons' mesh has 405 wavevectors, and a listed mode's share of the heat is that of all its equivalent wavevectors together. The modes nearest Γ also stand for the longer waves that the mesh misses, so their shares, and those of the lowest frequencies, depend on the mesh.", "Tunnelling between branches is in the conductivity, and is left out of the shares of the heat and of the medians. Tunnelling isn't calculated again for any figure in grains, with one isotope or without four-phonon scattering.", "The grains' walls are taken to scatter every phonon.", "The heat capacity and the diffusivity too are the vibrations' alone.", "The supercells' electrons are smeared by 0.2 eV, which weakens any anomaly that comes from the Fermi surface.", "Wavevectors q are in the reciprocal axes of the conventional cell.", "The values leave out spin–orbit coupling."], "caution": "Some of these results are doubtful; see the notes after them.", "structure": {"cell": {"a": 5.185, "c": 10.421}, "sites": [["Ta", "4d", "1/3", "2/3", 0], ["Ta", "6g", 0.3241, 0, 0.25], ["N", "12k", 0.3414, 0, 0.6214]], "relaxed_in": "r²SCAN", "starting_structure": "a measured one from the Crystallography Open Database"}, "values": {"conductivity_W_per_m_K": 11, "conductivity_by_axis_W_per_m_K": {"a": 12, "b": 12, "c": 8.6}, "isotopically_pure_conductivity_W_per_m_K": 11, "conductivity_in_100_nm_grains_W_per_m_K": 7.1, "lattice_thermal_diffusivity_mm2_per_s": 4.0, "isochoric_heat_capacity_MJ_per_m3_K": 2.77, "heat_carriers": {"median_free_path_nm": 41, "median_speed_km_per_s": 2.5, "median_lifetime_ps": 18, "percent_of_heat_capacity_that_carries_half_the_heat": 2.0}, "frequency_below_which_heat_is_carried_cm-1": {"50%": 116, "90%": 178}, "percent_of_heat_by_frequency_cm-1": {"0 to 50": 11, "50 to 75": 23, "75 to 100": 12, "100 to 125": 10, "125 to 150": 14, "150 to 175": 19, "175 to 200": 6, "200 to 225": 3, "over 225": 3}, "percent_of_heat_by_branch": {"1": 8, "2": 13, "3": 17, "4": 2, "5": 6, "6": 0, "7 to 66": 53}, "modes_that_carry_the_most_heat": [{"branch": 3, "at": "q = (1/9, 0, 0)", "equivalent_wavevectors": 6, "frequency_cm-1": 52, "speed_km_per_s": 5.9, "lifetime_ps": 50, "percent_of_heat": 7.9}, {"branch": 3, "at": "q = (1/9, 0, 1/5)", "equivalent_wavevectors": 12, "frequency_cm-1": 64, "speed_km_per_s": 5.6, "lifetime_ps": 17, "percent_of_heat": 4.0}, {"branch": 2, "at": "q = (1/9, 0, 0)", "equivalent_wavevectors": 6, "frequency_cm-1": 30, "speed_km_per_s": 3.5, "lifetime_ps": 67, "percent_of_heat": 3.8}, {"branch": 5, "at": "q = (1/9, 0, 2/5)", "equivalent_wavevectors": 12, "frequency_cm-1": 91, "speed_km_per_s": 5.1, "lifetime_ps": 18, "percent_of_heat": 2.7}, {"branch": 3, "at": "q = (0, 0, 1/5)", "equivalent_wavevectors": 2, "frequency_cm-1": 41, "speed_km_per_s": 6.3, "lifetime_ps": 51, "percent_of_heat": 2.5}, {"branch": 15, "at": "q = (1/3, 0, 1/5)", "equivalent_wavevectors": 12, "frequency_cm-1": 152, "speed_km_per_s": 3.1, "lifetime_ps": 48, "percent_of_heat": 2.4}, {"branch": 2, "at": "q = (1/9, 0, 1/5)", "equivalent_wavevectors": 12, "frequency_cm-1": 38, "speed_km_per_s": 3.5, "lifetime_ps": 22, "percent_of_heat": 1.9}, {"branch": 15, "at": "q = (2/9, 1/9, 2/5)", "equivalent_wavevectors": 24, "frequency_cm-1": 147, "speed_km_per_s": 2.5, "lifetime_ps": 25, "percent_of_heat": 1.6}], "heat_capacity_weighted_anharmonic_linewidth_percent_of_frequency": 0.92, "cubic_forces_at_classical_thermal_displacements_percent_of_harmonic": 12, "four_phonon_percent_of_heat_carrying_phonons_scattering": 12, "tunnelling_percent_of_conductivity": 3}, "ground_state": {"method": "r²SCAN", "program": "dft", "energy_above_hull_meV_per_atom": 18, "magnetic_order": "none"}, "notes_on_the_results": {"notes": ["Its phonons live so long that scattering by electrons, which is left out, may well dominate. So the conductivity may be several times too high, and fall too fast with temperature.", "The conductivity would be 18% higher without four-phonon scattering, and 1% lower in the relaxation-time approximation.", "Our own correction for the longest sound waves, which phono3py's mesh samples poorly, gives 10% of the conductivity.", "A separate calculation of its harmonic spectrum, by frozen waves, found no imaginary mode at its own wavevectors."]}, "run_times": {"this_property": ["Drawing of randomly displaced supercells: 1 s on 4 vCPUs (Intel Xeon).", "r²SCAN single point, 52 runs: from 28 s (66 atoms, 3×3×3 k-mesh) to 2.2 min (110 atoms, 36 k-points) on 16 vCPUs, summing to 60 min.", "phono3py and FourPhonon, phonon Boltzmann transport with three-phonon scattering and randomly sampled four-phonon processes, after a fit of force constants to given forces (22 atoms, 405 three-phonon q-points): 4.0 min on 16 vCPUs (AMD EPYC).", "Together these used 17 vCPU-hours."]}}